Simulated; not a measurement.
{"formula": "Sc3MnC3", "space_group": "Cmcm", "property": "altermagnetism and spin splitting", "method": {"name": "r²SCAN", "program": "dft", "known_error": "Its classing of a given order agreed with a second analysis for all 137 antiferromagnets in our tests, so it is as sure as the calculated order and structure."}, "notes": ["In the calculated order, spins are opposed in all of the Mn–Mn pairs at 4.40 Å and in none at 4.70 Å. The real crystal's pattern can be another.", "The remaining notes are on the crystal's structure and ground state.", "r²SCAN can give a metal moments that are too large, or that the real one lacks, and can choose the wrong order."], "values": {"is_altermagnet": false, "largest_spin_moment_within_a_sphere_μB": 1.08}, "structure": {"cell": {"a": 8.112, "b": 9.675, "c": 4.7}, "sites": [["Sc", "4c", 0, 0.1085, 0.25], ["Sc", "8g", 0.2191, 0.3806, 0.25], ["Mn", "4c", 0, 0.6924, 0.25], ["C", "4c", 0, 0.8787, 0.25], ["C", "8g", 0.2066, 0.6235, 0.25]], "relaxed_in": "r²SCAN", "starting_structure": "a calculated one, made by putting other elements into a structure from the Materials Project or the Crystallography Open Database and relaxing it with the learned potential PET-OMat"}, "ground_state": {"method": "r²SCAN", "program": "dft", "energy_above_hull_meV_per_atom": 25, "magnetic_order": "antiferromagnetic"}, "notes_on_the_results": {"notes": ["It isn't an altermagnet, since an inversion takes one spin's atoms to the other's, which makes the two spins' bands the same at every k-point. None of the orders that were searched is one."]}}